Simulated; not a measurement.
{"formula": "Hf2(AsO4)2(SO4)", "space_group": "Cc", "property": "relaxed structure and formation energy", "method": {"name": "r²SCAN", "program": "dft", "known_error": "On oxides and halides in our tests, it missed measured formation enthalpies by 0.07 eV per atom and volumes by 1% on average. Its competing phases and elements may have used any of our builds. Put on one zero, their energies agreed within 0.13 meV per atom in nine of ten, but about one magnetic run in fifty ended in another state."}, "notes": ["A learned potential took the relaxation's first steps, and DFT finished it. No distortion of lower symmetry was looked for, except any that an order of spins or orbitals brings, so the crystal may be unstable against one.", "The values with spin–orbit coupling rest on a further run, with no atom moved. All the others leave it out.", "The hull is built from a list of measured and predicted phases of these elements, in the same method. Most of those were relaxed by a learned potential and then loosely by DFT, which in a few left the potential's cell as it was.", "In our tests the cohesive energies of 22 transition metals missed by 0.4 eV per atom on average, and a compound carries its elements' errors in proportion.", "A label such as Hf1 counts that element's sites, in the structure's order.", "Our list of phases has no other structure of this formula, so none was compared.", "The gap in r²SCAN is typically 20 to 30% too narrow, by our tests."], "values": {"formation_energy_eV_per_atom": -2.243, "energy_above_hull_meV_per_atom": 0, "cohesive_energy_eV_per_atom": 5.51, "band_gap_eV": 5.63, "gap_is_direct": true, "least_direct_gap_eV": 5.63, "density_g_per_cm3": 4.39, "volume_Å3_per_atom": 16.25, "magnetic_order": "none", "formation_energy_with_spin_orbit_eV_per_atom": -2.241, "band_gap_with_spin_orbit_eV": 5.63, "least_direct_gap_with_spin_orbit_eV": 5.63, "dimensions_of_bonding": 3, "is_polar": true, "nearest_neighbours_Å": {"S–O": 1.47, "As–O": 1.67, "Hf–O": 2.0}, "neighbours": {"Hf1 and Hf2": "6 O at 2.00 to 2.23 Å [HfO₆ octahedron, uneven bonds, angles 85 to 97°]", "As1 and As2": "4 O at 1.67 to 1.68 Å [AsO₄ tetrahedron, angles 106 to 113°]", "S": "4 O (2 at 1.47 and 2 at 1.48 Å)", "O1, O2, O3, O5, O6, O10, O11 and O12": "1 As at 1.67 to 1.68 Å and 1 Hf at 2.00 to 2.04 Å (As–O–Hf 147 to 156°)", "O4, O7, O8 and O9": "1 S at 1.47 to 1.48 Å and 1 Hf at 2.11 to 2.23 Å (S–O–Hf 151 to 160°)"}, "lowest_mixture_of_other_formulas": [{"formula": "Hf2O(AsO4)2", "space_group": "C2/m", "share_of_atoms": 0.382, "formation_energy_eV_per_atom": -2.492, "structure_is_by_analogy": true}, {"formula": "Hf(SO4)2", "space_group": "Pnma", "share_of_atoms": 0.324, "formation_energy_eV_per_atom": -2.056, "structure_is_by_analogy": true}, {"formula": "HfAs2O7", "space_group": "P2_1/c", "share_of_atoms": 0.294, "formation_energy_eV_per_atom": -2.077, "structure_is_by_analogy": true}], "energy_above_that_mixture_meV_per_atom": -14}, "structure": {"cell": {"a": 15.705, "b": 9.029, "c": 9.437, "beta": 124.31}, "sites": [["Hf", "4a", 0, 0.2501, 0], ["Hf", "4a", 0.2172, 0.2498, 0.6451], ["As", "4a", 0.1126, 0.037, 0.8248], ["As", "4a", 0.4696, 0.1077, 0.8232], ["S", "4a", 0.248, 0.3883, 0.3173], ["O", "4a", 0.039, 0.0668, 0.1501], ["O", "4a", 0.0359, 0.1429, 0.8518], ["O", "4a", 0.0721, 0.3274, 0.5059], ["O", "4a", 0.1608, 0.3192, 0.1597], ["O", "4a", 0.1929, 0.1435, 0.8051], ["O", "4a", 0.1862, 0.072, 0.4962], ["O", "4a", 0.2365, 0.3737, 0.4604], ["O", "4a", 0.2557, 0.4541, 0.7874], ["O", "4a", 0.3435, 0.3135, 0.3593], ["O", "4a", 0.369, 0.2072, 0.7838], ["O", "4a", 0.4558, 0.0724, 0.3436], ["O", "4a", 0.4836, 0.1273, 0.6616]], "relaxed_in": "r²SCAN", "before_relaxation": {"source": "a guess, made by putting other elements into another crystal's structure, and relaxing or resizing it with learned potentials", "space_group": "Cc", "cell": {"a": 15.743, "b": 9.056, "c": 9.431, "beta": 124.54}, "sites": [["Hf", "4a", 0, 0.249, 0], ["Hf", "4a", 0.2203, 0.2498, 0.6496], ["As", "4a", 0.1147, 0.035, 0.8287], ["As", "4a", 0.4698, 0.1066, 0.8221], ["S", "4a", 0.2506, 0.3885, 0.3211], ["O", "4a", 0.0394, 0.0694, 0.1547], ["O", "4a", 0.0386, 0.1389, 0.8584], ["O", "4a", 0.0758, 0.3264, 0.4988], ["O", "4a", 0.1602, 0.3192, 0.1679], ["O", "4a", 0.1914, 0.1443, 0.8039], ["O", "4a", 0.1915, 0.0717, 0.5013], ["O", "4a", 0.2474, 0.3717, 0.4727], ["O", "4a", 0.2549, 0.4534, 0.7897], ["O", "4a", 0.3441, 0.3167, 0.3513], ["O", "4a", 0.3715, 0.2019, 0.797], ["O", "4a", 0.4608, 0.0742, 0.3445], ["O", "4a", 0.4742, 0.1286, 0.6507]]}}, "notes_on_the_results": {"notes": ["Through its 6 O, each Hf shares corners with 4 As and 2 S. Through its 4 O, each As shares corners with 4 Hf. Through its 4 O, S shares corners with 4 Hf.", "The formation energy is relative to hcp Hf, black As (not its usual form), orthorhombic S₈ and O₂ molecules.", "The relaxed crystal is itself among the listed phases, one built by analogy with a form of Hf₂P₂SO₁₂.", "No moments survive from a start with parallel spins.", "The band gap is direct, at Γ."]}, "run_times": {"relaxation_and_ground_state": ["The learned potential PET-MAD, first guess at the structure, which DFT may not use (34 atoms): 25 s on 4 vCPUs (AMD EPYC).", "r²SCAN single point, 2 runs (34 atoms): 19 s (4×4×4 k-mesh) and 20 s (16 k-points, spin-polarised) on 16 vCPUs (AMD EPYC).", "r²SCAN single point (34 atoms, 16 k-points): 28 s on 4 vCPUs (AMD EPYC).", "r²SCAN relaxation (34 atoms, 16 k-points, 6 steps): 18 s on 16 vCPUs (AMD EPYC).", "r²SCAN single point with band energies, 2 runs (34 atoms, 16 k-points): 22 s (bands at 21 k-points) and 50 s (bands at 65 k-points) on 16 vCPUs (AMD EPYC).", "r²SCAN+SOC single point with band energies (34 atoms, 16 k-points, bands at 9 k-points): 50 s on 16 vCPUs (AMD EPYC).", "Together these used 51 vCPU-minutes."]}}